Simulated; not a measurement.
{"formula": "Bi2O2S", "space_group": "C2/c", "property": "effective masses", "method": {"name": "r²SCAN without spin–orbit coupling or phonons, as the bare bands' conductivity masses, averaged over each edge's carriers at 300 K", "program": "The DFT code and BoltzTraP2 26.3.1", "known_error": "Without spin–orbit coupling, masses in compounds of Tl, Pb, Bi, Po or At can be far off, and in our tests on two lead chalcogenides were about four times the measured ones or more."}, "notes": ["A carrier's mass is the harmonic mean over directions.", "The distance to the next band is the least at one k-point, among the states within 0.1 eV of the edge.", "Spin–orbit coupling on its heavy atoms can change the masses markedly.", "Coordinates of k are in the reciprocal axes of the conventional cell.", "The remaining notes are on the crystal's structure and ground state.", "Without spin–orbit coupling, the gap in r²SCAN of a compound of Pb, Bi or Po can be far wider than the real one, as it is in PbTe and Bi₂Te₃.", "With spin–orbit coupling a gap in r²SCAN is usually too narrow, so it needn't be nearer the real one than the gap without."], "caution": "The crystal's structure or ground state is in some doubt; see the notes after the results.", "structure": {"cell": {"a": 9.629, "b": 7.86, "c": 6.748, "beta": 127.72}, "sites": [["Bi", "8f", 0.1547, 0.1537, 0.1722], ["O", "8f", 0.1282, 0.091, 0.5052], ["S", "4e", 0, 0.6383, 0.25]], "relaxed_in": "r²SCAN", "starting_structure": "a calculated one from the Alexandria database"}, "values": {"electron_mass_mₑ": 0.54, "electron_masses_by_direction_mₑ": {"at 18° from a": 0.21, "at 18° from the normal to the ab plane": 1.7, "along b": 3.1}, "electron_density_of_states_mass_mₑ": 1.4, "effective_density_of_conduction_states_at_300_K_per_cm3": 4.1e+19, "conduction_bottom_at": "zone-boundary point k = (0, 1, 0)", "distance_to_the_next_conduction_band_eV": 0.48, "hole_mass_mₑ": 1.2, "hole_masses_by_direction_mₑ": {"at 6° from the normal to the bc plane": 0.59, "at 6° from c": 1.9, "along b": 3.5}, "hole_density_of_states_mass_mₑ": 2.7, "effective_density_of_valence_states_at_300_K_per_cm3": 1.1e+20, "valence_top_at": "near k = (0, 0.5, 0)", "distance_to_the_next_valence_band_eV": 0.31}, "ground_state": {"method": "r²SCAN", "program": "dft", "energy_above_hull_meV_per_atom": 124, "magnetic_order": "none"}, "notes_on_the_results": {"notes": ["The remaining notes are on the crystal's structure and ground state.", "The crystal lies 124 meV per atom above another structure of this formula, one from the Materials Project in space group Pnnm."]}, "run_times": {"this_property": ["r²SCAN single point with band energies, 2 runs (10 atoms, 45 k-points): 7 s (bands at 2 k-points) and 14 s (bands at 88 k-points) on 4 vCPUs (AMD EPYC).", "r²SCAN single point with band energies, 4 runs (10 atoms, 45 k-points): from 11 s (bands at 291 k-points) to 12 s (bands at 320 k-points) on 16 vCPUs (AMD EPYC), summing to 46 s.", "BoltzTraP2, band interpolation and Boltzmann transport (10 atoms, 5 bands, 610 irreducible k-points): 10 s on 4 vCPUs (AMD EPYC).", "Together these used 14 vCPU-minutes."]}}